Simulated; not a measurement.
{"property": "capture of carriers at a defect's level", "host": "diamond", "formula": "C", "space_group": "Fd-3m", "defect": "Al on a site of C next to Mg on a site of C", "symbol": "Al_C–Mg_C", "level": "(0/-1)", "series": ["Capture at the levels of Al_C–Mg_C in diamond", "Capture at the (0/-1) level of Al_C in diamond, alone and with a neighbouring defect", "Capture at the (0/-1) level of Mg_C in diamond, alone and with a neighbouring defect"], "method": "Every value is calculated by DFT, and not measured, in our plane-wave PAW DFT code. Each is under its method's name: the screened hybrid HSE06; DD-r²SCAN, which is r²SCAN with a share of 1/ε∞ = 0.173 of unscreened exact exchange; the middle-range hybrid HISS; or plain r²SCAN, whose gap is too narrow. The cell has 216 sites, on r²SCAN's lattice, with a shifted 2×2×2 k-mesh and smooth cutoffs centred on 390 eV (HSE06, DD-r²SCAN, HISS and r²SCAN). Each charge's start came from a search of many sites, shapes and spins in r²SCAN and HSE06, on an earlier build. HSE06 relaxed those starts. To find two states that a downhill path joins, one charge's structure is then given the other charge and relaxed. Each method relaxed both states at those spins, and followed each along the line through the minima, with closed shells kept unpolarised. Lower electronic states were searched for at both minima's structures, and not at the other points. The points take a looser SCF tolerance than the default, which moved a test's energy by under 0.2 meV. Where the carrier leaves its orbital on the defect, the difference of the two curves is extended as a straight line. Levels have Kumagai and Oba's correction (Phys. Rev. B 89, 195205), and count from that method's own band edges. Cross-sections follow Alkauskas, Yan and Van de Walle (Phys. Rev. B 90, 075202), on each method's anharmonic curves. All take HSE06's electron–phonon coupling with the bands within 26 meV of the edge, uncorrected for the cell's charge, and a point charge's Sommerfeld factor at HSE06's harmonic mean mass. That analysis is by our own code. There is no spin–orbit coupling, dispersion term, vibrational entropy or narrowing of the gap by vibrations.", "lab_check": {"result": "This kind missed most of the marks that were set before it was compared with measurements. Only its levels passed. The figures are HSE06's, mostly for Si, Ge and GaN, and no gate oxide or silicon nitride was checked.", "levels": "Passed in HSE06 and DD-r²SCAN, and missed in the other two. 55 of 57 were found, and missed by 0.13 eV on average (10% of the gap), and by up to 0.67. DD-r²SCAN's missed by 0.13, HISS's by 0.18 and r²SCAN's by 0.28. Differences within a host missed by 0.14 eV, which is 90% of their mean size, though those over 0.2 eV had the right sign in 93% of pairs. The only three in oxides (Ga₂O₃ and ZnO) were all about 0.4 eV too shallow (34 to 71% of their depth). HSE06's gaps of GaN and AlN are 8% too narrow, and the other hybrids' 5 to 16% too wide. Oxides' gaps may be further off.", "relaxation_energies": "Missed. 20 were too large by 0.17 eV on average (53% of the measured mean), as an offset and not a factor, and the other hybrids' were larger still. In GaN about 0.07 eV of that comes from how the measured ones are defined. Changes within a host were good to 28%, and those over 0.1 eV had the right sign in 96% of pairs. Ten phonon energies were 37% too low, largely as they leave out the ions beyond the cell.", "light": "Missed. All 16 energies were too low, by 0.45 eV on average (17%; DD-r²SCAN's missed by 12% and HISS's by 11%) and by up to 1.3 in ZnO, though changes over 0.2 eV within a host all had the right sign. Ten widths in GaN were within 11% on average, but their order was unreliable.", "cross_sections": "Missed badly. 30 of 44 got a value. The 16 that release under three times their relaxation energy were off by a median factor of 10, and by up to 10⁵. The other 14 were off by a median factor of about 6,000, and by up to 10¹⁰ or more, nearly all too low, as were all 7 at attractive centres.", "barriers": "Missed. The cross-sections' own had a value for only 11, which missed by 0.02 eV on average, or as much as their size. Of the 16 classical barriers on the curves, 8 were under 0.1 eV, and the rest were 0.12 to 2.3 eV. So a high barrier or a small cross-section here doesn't show that the real capture is slow."}, "known_error": "A random sample, of 69 levels of 25 defects, was repeated in HSE06 in a cell about twice as large, at one k-point. In gaps over 2 eV the levels moved by 0.3% of the gap on average, the relaxation energies by 1.5% of their mean and the barriers by 5% of theirs. In narrower gaps those were 1.3%, 7% and 27%, the last mostly in a few cases. Cross-sections typically moved under twofold, but at worst by over 10⁵ (in Ge). By the later, fuller set of those repeats, about one in nine distances between the minima, and one in seven Huang–Rhys factors, moved by 10% or more. Searching 26 crossings in all coordinates changed their barriers by about 20% of their mean, and lowered 5 by over 0.1 eV. In a small cell, VASP's HSE06 repeated 172 sums of the two relaxation energies to 0.3% of their mean in the wider gaps, and to 0.5% in the narrower. In one more it ended in another electronic state, and was 55% higher. A barrier that rests on an extended curve is rough. Searching 61 defects again, with three times the random moves, found a lower state at 7 of their 183 stable charges (4%).", "definitions": "Q is the mass-weighted distance along the straight line from the higher charge's minimum (x = 0) to the lower's (x = 1). A charge's relaxation energy is its energy at the other's structure above its own minimum. Its phonon energy is from the cell's curvature along Q about that minimum, and its Huang–Rhys factor counts the phonons in its relaxation. A barrier on the curves is the least classical energy at which the two states meet, with the carrier at its band's edge. Tunnelling or a crossing off the line can make a real activation energy far lower, and a repulsive centre's field adds to it. Marcus's is (released − λ)²/4λ, for the mean relaxation energy λ, where the two are within twofold. A capture is inverted if it releases more than the final charge's relaxation energy. Light's energies are vertical ones, between the level and that band's edge. They're given where they lie in the gap and both charges keep the carrier on the defect, and don't show that it glows. A width is at half height, for a Gaussian. It takes one vibration along the line for all those in the cell, and so is narrower than they would give wherever soft and stiff ones both take part. A cross-section is for direct capture by many phonons alone, into one final structure, and is the coefficient over √(3kT/m), with the density-of-states mass. It leaves out capture through excited or hydrogen-like states, other vibrations, Auger capture and light, so a real one can be far larger. The carrier is taken to be in its band, though many oxides trap holes by themselves. A host's atom between the sites, with an empty site beside it, has sometimes just swung aside by about 1 Å, with its bonds whole. A small v is a vacancy.", "notes_with_values_in_HSE06_unless_they_name_another_method": ["Some of these results are doubtful; see the notes after them."], "band_gap_eV": {"HSE06": 5.29, "DD-r²SCAN": 5.59, "HISS": 6.02, "r²SCAN": 4.36}, "level_above_valence_band_eV": {"HSE06": 1.49, "DD-r²SCAN": 1.6, "HISS": 1.68, "r²SCAN": 1.16}, "distance_between_the_minima_u½Å": {"HSE06": 0.58, "DD-r²SCAN": 0.6, "HISS": 0.72, "r²SCAN": 0.37}, "longest_move_of_an_atom_Å": {"HSE06": 0.08, "DD-r²SCAN": 0.09, "HISS": 0.11, "r²SCAN": 0.05}, "states": [{"charge": 0, "net_spin_μB": 1, "structure_in_HSE06": "One Mg lies between the sites, with 9 C at 1.83 to 2.08 Å and 1 Al at 2.16 Å. One Al lies 0.53 Å from a 4-fold site of C, with 6 C at 1.89 to 2.24 Å and 1 Mg at 2.16 Å. A 4-fold site of C is empty, 1.14 Å from the Mg and 1.02 Å from the Al. Those two atoms are 2.16 Å apart.", "relaxation_energy_eV": {"HSE06": 0.15, "DD-r²SCAN": 0.17, "HISS": 0.25, "r²SCAN": 0.06}, "phonon_energy_meV": {"HSE06": 63, "DD-r²SCAN": 64, "HISS": 65, "r²SCAN": 61}, "Huang_Rhys_factor": {"HSE06": 2.4, "DD-r²SCAN": 2.7, "HISS": 3.8, "r²SCAN": 0.96}}, {"charge": -1, "net_spin_μB": 0, "structure_in_HSE06": "One Mg lies between the sites, with 9 C at 1.82 to 2.11 Å and 1 Al at 2.18 Å. One Al lies 0.45 Å from a 4-fold site of C, with 6 C at 1.87 to 2.28 Å and 1 Mg at 2.18 Å. A 4-fold site of C is empty, 1.09 Å from the Mg and 1.09 Å from the Al. Those two atoms are 2.18 Å apart.", "relaxation_energy_eV": {"HSE06": 0.22, "DD-r²SCAN": 0.25, "HISS": 0.36, "r²SCAN": 0.1}, "phonon_energy_meV": {"HSE06": 77, "DD-r²SCAN": 79, "HISS": 80, "r²SCAN": 77}, "Huang_Rhys_factor": {"HSE06": 2.9, "DD-r²SCAN": 3.2, "HISS": 4.5, "r²SCAN": 1.2}}], "electron_capture": {"reaction": "Al_C–Mg_C(0) + e⁻ → Al_C–Mg_C(-1)", "centre": "neutral", "energy_released_eV": {"HSE06": 3.81, "DD-r²SCAN": 3.99, "HISS": 4.34, "r²SCAN": 3.2}, "barrier_rests_on_an_extended_curve_in": "r²SCAN", "barrier_on_the_curves_eV": {"HSE06": "over 2.5", "DD-r²SCAN": "over 2.5", "HISS": "over 2.5", "r²SCAN": "over 2.5"}, "Marcus's_barrier_eV": {"HSE06": "over 2.5", "DD-r²SCAN": "over 2.5", "HISS": "over 2.5", "r²SCAN": "over 2.5"}, "emitted_light_eV": {"HSE06": 3.59, "DD-r²SCAN": 3.74, "HISS": 3.98, "r²SCAN": 3.11}, "its_width_at_0_K_eV": {"HSE06": 0.32, "DD-r²SCAN": 0.35, "HISS": 0.4, "r²SCAN": 0.22}, "absorbed_light_that_frees_the_carrier_eV": {"HSE06": 3.96, "DD-r²SCAN": 4.16, "HISS": 4.59, "r²SCAN": 3.26}, "doubts_on_the_cross_section": "In HSE06 the capture releases over three times its relaxation energy, where one vibration gives far too little, and other routes usually take over. The coupling is that of one of several orbitals of nearly the same energy, so the carrier's own may differ.", "direct_multiphonon_cross_section_at_300_K_cm²": {"HSE06": "under 1e-24", "DD-r²SCAN": "under 1e-24", "HISS": "under 1e-24", "r²SCAN": "under 1e-24"}, "in_HSE06": {"coupling_eV_per_u½Å": 0.024, "coupling_taken_at": "Al_C–Mg_C(-1)", "Sommerfeld_factor_at_300_K": 1.0}}, "hole_capture": {"reaction": "Al_C–Mg_C(-1) + h⁺ → Al_C–Mg_C(0)", "centre": "attractive", "energy_released_eV": {"HSE06": 1.49, "DD-r²SCAN": 1.6, "HISS": 1.68, "r²SCAN": 1.16}, "barrier_rests_on_an_extended_curve_in": "HSE06 and DD-r²SCAN", "barrier_on_the_curves_eV": {"HSE06": "over 2.5", "DD-r²SCAN": "over 2.5", "HISS": "not found, as too few points count", "r²SCAN": "not found, as the level stops moving"}, "Marcus's_barrier_eV": {"HSE06": 2.24, "DD-r²SCAN": 2.27, "HISS": 1.55, "r²SCAN": "over 2.5"}, "emitted_light_eV": {"HSE06": 1.33, "DD-r²SCAN": 1.43, "HISS": 1.43, "r²SCAN": 1.1}, "its_width_at_0_K_eV": {"HSE06": 0.2, "DD-r²SCAN": 0.21, "HISS": 0.25, "r²SCAN": 0.12}, "absorbed_light_that_frees_the_carrier_eV": {"HSE06": 1.71, "DD-r²SCAN": 1.85, "HISS": 2.04, "r²SCAN": 1.25}, "doubts_on_the_cross_section": "In HSE06 the capture releases over three times its relaxation energy, where one vibration gives far too little, and other routes usually take over. An attractive centre often captures much faster through its hydrogen-like states.", "direct_multiphonon_cross_section_at_300_K_cm²": {"HSE06": 4.7e-24, "DD-r²SCAN": 2.9e-24}, "its_range_among_the_hybrids_in_decades": 0.2, "in_HSE06": {"coupling_eV_per_u½Å": 0.22, "coupling_taken_at": "Al_C–Mg_C(0)", "Sommerfeld_factor_at_300_K": 16.0, "coefficient_at_300_K_cm³_per_s": 7e-17, "cross_section_cm²": {"150 K": 7.6e-24, "450 K": 5e-24}, "its_activation_energy_near_300_K_eV": -0.01}}, "agreement_between_methods": {"the_level_lies": {"in the gap's lower half": "HSE06, DD-r²SCAN, HISS and r²SCAN"}, "the_lower_barrier_on_the_curves_is": {"neither, within 0.05 eV or both too high": "HSE06 and DD-r²SCAN"}, "the_electron's_capture_is": {"inverted": "HSE06, DD-r²SCAN, HISS and r²SCAN"}, "the_hole's_capture_is": {"inverted": "HSE06, DD-r²SCAN, HISS and r²SCAN"}, "range_of_λ_among_the_hybrids_as_percent_of_its_mean": 50}, "atoms_in_HSE06": {"orbital_that_takes_the_carrier": "By Löwdin's projections at x = 0.5 and one k-point, which can make like atoms differ, it has 34% on C9 (mostly p), 10% on C3 (mostly p), 7% on C8 (mostly p) and 7% on C7 (mostly p), and 7% on the half of the atoms that is furthest from the defect.", "bonds_and_near_distances_that_change_most_Å_from_0_to_-1": ["C9–Al1 1.981 → 1.875", "C3–Al1 2.200 → 2.284", "C1–Al1 2.244 → 2.284", "C2–Al1 2.244 → 2.284", "Mg1–Al1 2.155 → 2.184", "C10–Mg1 2.078 → 2.105"], "columns": "atom | place at x = 0, in Å from the defect's middle | move to x = 1, in Å | moments at x = 0 and 1, in μB", "nearest_atoms": ["Mg1 | -0.63 -0.65 -0.63 | 0.02 0.03 0.02 | 0.01 0.00", "Al1 | 0.60 0.63 0.60 | 0.06 0.01 0.06 | 0.07 0.00", "C1 | 1.15 -0.92 -0.92 | 0.01 -0.01 0.00 | 0.01 0.00", "C2 | -0.92 -0.92 1.15 | 0.00 -0.01 0.01 | 0.01 0.00", "C3 | -0.92 1.14 -0.92 | 0.00 0.01 0.00 | 0.05 0.00", "C4 | -1.82 -1.83 0.13 | 0.01 0.00 0.00 | 0.00 0.00", "C5 | 0.13 -1.83 -1.82 | 0.00 0.00 0.01 | 0.00 0.00", "C6 | -1.81 0.11 -1.81 | 0.00 0.00 0.00 | 0.00 0.00", "C7 | 1.89 1.84 -0.09 | -0.02 0.02 -0.01 | 0.06 0.00", "C8 | -0.09 1.84 1.89 | -0.01 0.02 -0.02 | 0.06 0.00", "C9 | 1.90 -0.11 1.90 | -0.03 0.00 -0.03 | 0.30 0.00", "C10 | -0.85 -2.70 -0.85 | 0.00 0.01 0.00 | 0.00 0.00"]}, "curves_in_HSE06": {"columns": "x | Q in u½Å | the cell's energy in eV above its own minimum, of Al_C–Mg_C(0) | of Al_C–Mg_C(-1). Brackets mark a point that the curve leaves out, as one charge's electrons are changing their state there or before it, and a dash one that wasn't obtained.", "points": ["-3.93 | -2.27 | 2.606 | 4.630", "-2.90 | -1.67 | 1.404 | 2.989", "-1.92 | -1.11 | 0.606 | 1.733", "-0.95 | -0.55 | 0.145 | 0.806", "0.00 | 0.00 | 0.000 | 0.223", "0.25 | 0.14 | 0.010 | 0.127", "0.50 | 0.29 | 0.039 | 0.057", "0.75 | 0.43 | 0.087 | 0.015", "1.00 | 0.58 | 0.153 | 0.000", "1.78 | 1.03 | (0.317) | 0.150", "2.54 | 1.47 | – | 0.620", "3.27 | 1.89 | – | 1.422", "4.01 | 2.31 | – | 2.625"]}, "host_crystal": {"primitive_cell_Å": ["0.0000 1.7799 -1.7799", "-1.7799 -1.7799 0.0000", "0.0000 1.7799 1.7799"], "supercell_matrix": [[-3, 0, 3], [-3, 0, -3], [-3, -6, -3]], "nearest_image_Å": 10.7, "means_over_directions_in_r²SCAN": {"optical_permittivity": 5.78, "static_permittivity": 5.78}, "masses_of_one_band_and_valley_in_HSE06": {"electron": {"density_of_states": 0.48, "harmonic_mean": 0.37}, "hole": {"density_of_states": 0.61, "harmonic_mean": 0.33}}}, "notes_on_the_results": {"notes_with_values_in_HSE06_unless_they_name_another_method": ["In Al_C–Mg_C(0), Mg has left its site.", "In Al_C–Mg_C(-1), Mg has left its site.", "In r²SCAN the level stops moving along the line before it reaches the valence band. An excited state, which an extended curve may follow, or other motions could still take it there, so this doesn't show that holes are captured slowly."]}, "run_times": ["HSE06 relaxation and search for lower electronic states in our DFT code, 3 runs (216 atoms): 23 to 51 s each on one H100.", "HSE06 in our DFT code: both charges' relaxations, the points of both curves, and the searches for lower electronic states (216 atoms): 220 s on one H100.", "HSE06 relaxation of the perfect supercell, and band edges in the primitive cell, in our DFT code (216 atoms): 9 s on one H200.", "HSE06 electron–phonon couplings with the band edges in our DFT code (216 atoms): 125 s on one H100.", "DD-r²SCAN in our DFT code: both charges' relaxations, the points of both curves, and the searches for lower electronic states (216 atoms): 256 s on one H100.", "DD-r²SCAN relaxation of the perfect supercell, and band edges in the primitive cell, in our DFT code (216 atoms): 15 s on one H200.", "HISS in our DFT code: both charges' relaxations, the points of both curves, and the searches for lower electronic states (216 atoms): 224 s on one H100.", "HISS relaxation of the perfect supercell, and band edges in the primitive cell, in our DFT code (216 atoms): 27 s on one H200.", "r²SCAN in our DFT code: both charges' relaxations, the points of both curves, and the searches for lower electronic states (216 atoms): 1,032 s on 32 vCPUs (Intel Xeon 6975P-C).", "r²SCAN relaxation of the perfect supercell, and band edges in the primitive cell, in our DFT code (216 atoms): 27 s on 32 vCPUs (Intel Xeon)."]}